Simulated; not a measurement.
{"formula": "C12H9ClN2O2Ru", "space_group": "P-1", "property": "electric field gradients and quadrupole couplings", "method": {"name": "r²SCAN+rVV10", "program": "dft", "known_error": "In our tests on 74 crystals, 83 quadrupole couplings of various elements lay typically 10% from the measured ones, and within 25% four times in five, though small ones can be far off."}, "notes": ["The gradients are for atoms at rest. Vzz is the tensor's principal value of largest size. A coupling is the size of eQVzz/h, for the isotope's tabulated quadrupole moment Q (Stone, IAEA, INDC(NDS)-0833, 2021). A site's number counts its element's sites in the structure's order.", "Our tests had no ²H, and no ¹⁴N in a molecule. Where water or a CH₃, NH₃ or NH₄ group turns, a measured coupling is an average, and can be far smaller.", "The remaining notes are on the crystal's structure and ground state.", "In a crystal of molecules, the gap in r²SCAN+rVV10 was typically 35 to 45% narrower than by G₀W₀ in our tests."], "caution": "Some of these results are doubtful; see the notes after them.", "values": {"sites": {"N1": {"Vzz_1e21_V_per_m2": -5.33, "asymmetry": 0.04, "isotope": "14N", "quadrupole_coupling_size_MHz": 2.63, "highest_NQR_line_MHz": 2.0}, "N2": {"Vzz_1e21_V_per_m2": -5.32, "asymmetry": 0.02, "isotope": "14N", "quadrupole_coupling_size_MHz": 2.63, "highest_NQR_line_MHz": 1.98}, "H1": {"Vzz_1e21_V_per_m2": 2.85, "asymmetry": 0.05, "isotope": "2H", "quadrupole_coupling_size_MHz": 0.197, "highest_NQR_line_MHz": 0.15}, "H2": {"Vzz_1e21_V_per_m2": 2.84, "asymmetry": 0.03, "isotope": "2H", "quadrupole_coupling_size_MHz": 0.197, "highest_NQR_line_MHz": 0.149}, "H3": {"Vzz_1e21_V_per_m2": 1.39, "asymmetry": 0.02, "isotope": "2H", "quadrupole_coupling_size_MHz": 0.096, "highest_NQR_line_MHz": 0.072}, "H4": {"Vzz_1e21_V_per_m2": 2.79, "asymmetry": 0.02, "isotope": "2H", "quadrupole_coupling_size_MHz": 0.193, "highest_NQR_line_MHz": 0.146}, "H5": {"Vzz_1e21_V_per_m2": 2.86, "asymmetry": 0.09, "isotope": "2H", "quadrupole_coupling_size_MHz": 0.197, "highest_NQR_line_MHz": 0.152}, "H6": {"Vzz_1e21_V_per_m2": 2.83, "asymmetry": 0.04, "isotope": "2H", "quadrupole_coupling_size_MHz": 0.196, "highest_NQR_line_MHz": 0.149}, "H7": {"Vzz_1e21_V_per_m2": 2.93, "asymmetry": 0.08, "isotope": "2H", "quadrupole_coupling_size_MHz": 0.202, "highest_NQR_line_MHz": 0.155}, "H8": {"Vzz_1e21_V_per_m2": 2.85, "asymmetry": 0.06, "isotope": "2H", "quadrupole_coupling_size_MHz": 0.197, "highest_NQR_line_MHz": 0.15}, "H9": {"Vzz_1e21_V_per_m2": 2.72, "asymmetry": 0.07, "isotope": "2H", "quadrupole_coupling_size_MHz": 0.188, "highest_NQR_line_MHz": 0.145}, "Ru": {"Vzz_1e21_V_per_m2": 2.64, "asymmetry": 0.4, "isotope": "101Ru", "quadrupole_coupling_size_MHz": 29.4, "highest_NQR_line_MHz": 8.56}, "C1": {"Vzz_1e21_V_per_m2": 3.15, "asymmetry": 0.18}, "C2": {"Vzz_1e21_V_per_m2": -6.36, "asymmetry": 0.14}, "C3": {"Vzz_1e21_V_per_m2": -2.31, "asymmetry": 0.77}, "C4": {"Vzz_1e21_V_per_m2": 4.16, "asymmetry": 0.11}, "C5": {"Vzz_1e21_V_per_m2": 2.8, "asymmetry": 0.98}, "C6": {"Vzz_1e21_V_per_m2": -2.25, "asymmetry": 0.87}, "C7": {"Vzz_1e21_V_per_m2": -6.31, "asymmetry": 0.13}, "C8": {"Vzz_1e21_V_per_m2": 3.14, "asymmetry": 0.11}, "C9": {"Vzz_1e21_V_per_m2": 3.31, "asymmetry": 0.07}, "C10": {"Vzz_1e21_V_per_m2": 3.95, "asymmetry": 0.04}, "C11": {"Vzz_1e21_V_per_m2": 2.86, "asymmetry": 0.22}, "C12": {"Vzz_1e21_V_per_m2": -3.11, "asymmetry": 0.96}, "O1": {"Vzz_1e21_V_per_m2": 1.47, "asymmetry": 0.5, "isotope": "17O", "quadrupole_coupling_size_MHz": 0.909, "highest_NQR_line_MHz": 0.261}, "O2": {"Vzz_1e21_V_per_m2": 1.28, "asymmetry": 0.46, "isotope": "17O", "quadrupole_coupling_size_MHz": 0.794, "highest_NQR_line_MHz": 0.229}, "Cl": {"Vzz_1e21_V_per_m2": 13.2, "asymmetry": 0.07, "Vzz_axis": "towards a neighbouring Ru", "isotope": "35Cl", "quadrupole_coupling_size_MHz": 26.1, "highest_NQR_line_MHz": 13.1}}}, "structure": {"cell": {"a": 6.268, "b": 7.969, "c": 12.256, "alpha": 87.11, "beta": 82.21, "gamma": 78.3}, "sites": [["N", "2i", 0.0298, 0.0739, 0.1916], ["N", "2i", 0.3484, 0.9717, 0.7004], ["H", "2i", 0.0857, 0.5429, 0.6862], ["H", "2i", 0.1684, 0.0782, 0.4623], ["H", "2i", 0.251, 0.0315, 0.9073], ["H", "2i", 0.2597, 0.4846, 0.2042], ["H", "2i", 0.3088, -0.022, 0.0868], ["H", "2i", 0.2657, 0.3572, 0.4934], ["H", "2i", 0.3808, 0.5792, 0.6024], ["H", "2i", 0.4664, 0.2402, 0.0853], ["H", "2i", 0.4194, 0.8745, 0.3351], ["Ru", "2i", 0.1271, 0.1374, 0.8134], ["C", "2i", -0.0008, 0.3535, 0.2608], ["C", "2i", 0.0685, 0.7467, 0.0751], ["C", "2i", 0.0828, 0.7947, 0.7448], ["C", "2i", 0.1961, 0.3693, 0.1986], ["C", "2i", 0.2227, 0.088, 0.1341], ["C", "2i", 0.2914, 0.8209, 0.6838], ["C", "2i", 0.306, 0.2937, 0.8219], ["C", "2i", 0.3101, 0.2344, 0.1338], ["C", "2i", 0.3198, 0.1103, 0.4216], ["C", "2i", 0.3764, 0.2653, 0.4394], ["C", "2i", 0.4274, 0.7, 0.6138], ["C", "2i", 0.4611, 0.9957, 0.351], ["O", "2i", 0.1843, 0.68, 0.002], ["O", "2i", 0.4244, 0.3834, 0.8325], ["Cl", "2i", 0.0657, 0.7407, 0.3508]], "relaxed_in": "r²SCAN+rVV10", "starting_structure": "a measured one from the Crystallography Open Database"}, "ground_state": {"method": "r²SCAN+rVV10", "program": "dft", "energy_above_hull_meV_per_atom": 224, "magnetic_order": "none"}, "notes_on_the_results": {"notes": ["By Löwdin's projections, Cl's p orbital along the axis of Vzz holds 1.75 electrons, and the two across it 1.95 each on average. These counts move charge from anions to cations, so they compare only between sites with like neighbours, and to about 0.03 electron. In our tests such counts followed large changes of a gradient, but not always those of about 10%.", "Where the asymmetry is near 1, Vzz's sign and axis say little.", "The remaining notes are on the crystal's structure and ground state.", "Its volume ends 8% smaller than in the measured structure from which it began. The calculation leaves out thermal and zero-point expansion."]}, "run_times": {"this_property": ["r²SCAN+rVV10 single point with electric field gradients (54 atoms, 72 k-points): 26 s on 16 vCPUs (AMD EPYC).", "r²SCAN+rVV10 single point (54 atoms, 72 k-points): 45 s on 16 vCPUs (AMD EPYC).", "Together these used 19 vCPU-minutes."]}}